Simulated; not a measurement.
{"material": "amorphous Si₇₁Ge₁₅Al₁₄ oxide", "nominal_atomic_percent": {"Al": 4.78, "Ge": 5.12, "O": 65.87, "Si": 24.23}, "how_its_cells_were_made": "The learned potential PET-MAD-S 1.6 cooled 6 melts of about 99 atoms (starting temperature 3900 to 4400 K) at 86 to 97 K/ps, with its pressure corrected to DFT's, to 45% of their starting temperature, and then to 300 K in a few ps. VASP, in r²SCAN+rVV10 without spin, then relaxed each glass's atoms and volume at 0 K. Springs kept the hot anions from pairing. So fast a quench leaves more disorder than a real glass has, and the composition may really crystallise or unmix.", "cell": "Number 4 of 6. One cell's values scatter about the glass's.", "atoms_in_the_cell": {"Al": 4, "Ge": 5, "O": 64, "Si": 24}, "structure": {"method": "A learned potential's quench, last relaxed in r²SCAN+rVV10 by our DFT code.", "cubic_cell_side_angstrom": 11.183, "positions_angstrom": {"Al": [[6.84, 3.23, 5.96], [5.15, 0.21, 6.27], [8.65, 7.98, 8.86], [2.03, 1.99, 0.3]], "Ge": [[7.44, 10.06, 4.78], [9.02, 2.91, 3.08], [7.89, 4.48, 0.68], [3.15, 0.24, 8.67], [6.25, 1.67, 8.85]], "O": [[2.82, 10.39, 3.46], [6.33, 10.2, 6.09], [8.75, 4.38, 2.2], [4.38, 7.3, 9.61], [0.83, 9.9, 10.62], [2.46, 7.93, 2.57], [8.65, 9.03, 7.48], [2.59, 5.58, 3.74], [4.9, 8.93, 2.79], [7.89, 2.88, 11.16], [0.01, 5.58, 10.52], [3.08, 9.76, 9.22], [9.49, 8.98, 10.03], [10.97, 2.07, 6.66], [8.67, 5.66, 10.91], [1.03, 6.63, 6.52], [3.2, 9.75, 0.88], [10.92, 7.93, 0.75], [3.14, 2.73, 1.37], [9.55, 3.74, 9.33], [5.69, 5.17, 9.02], [10.36, 4.62, 6.49], [6.93, 0.06, 3.56], [4.12, 6.39, 0.91], [2.8, 0.6, 10.46], [10.14, 3.09, 4.37], [1.16, 0.2, 5.32], [6.5, 4.89, 5.64], [4.81, 4.44, 2.63], [10.0, 1.42, 10.64], [1.14, 4.73, 8.25], [9.01, 10.53, 5.33], [10.77, 10.73, 7.32], [1.05, 5.9, 1.68], [3.98, 5.04, 5.86], [7.28, 8.54, 3.95], [2.01, 7.33, 10.82], [7.41, 2.69, 3.86], [10.07, 10.47, 1.0], [6.0, 2.99, 7.62], [8.43, 2.79, 6.4], [9.54, 6.45, 8.62], [3.05, 5.06, 10.16], [5.81, 1.68, 5.4], [3.58, 10.85, 5.99], [5.13, 1.81, 2.78], [5.29, 2.64, 9.94], [1.56, 4.15, 5.73], [6.99, 7.54, 9.2], [6.22, 4.85, 0.55], [5.16, 7.07, 4.65], [3.47, 3.52, 8.27], [4.94, 0.56, 8.12], [3.26, 3.07, 4.09], [5.39, 6.87, 7.16], [0.76, 1.21, 1.16], [6.27, 6.69, 2.37], [0.48, 7.11, 4.01], [9.44, 1.56, 2.09], [1.98, 8.84, 5.42], [7.93, 1.4, 9.04], [1.57, 2.92, 10.12], [1.86, 0.94, 7.79], [10.58, 8.56, 5.83]], "Si": [[2.87, 4.45, 4.85], [3.42, 6.55, 10.65], [0.65, 6.68, 0.32], [10.4, 0.88, 0.96], [9.94, 3.13, 6.0], [5.68, 6.8, 8.75], [0.58, 0.69, 6.76], [10.55, 9.31, 11.15], [1.64, 6.62, 3.0], [4.03, 3.01, 2.65], [5.91, 7.83, 3.45], [8.91, 2.4, 10.01], [0.71, 5.07, 6.75], [9.73, 9.71, 6.56], [4.98, 3.79, 8.76], [5.32, 5.96, 5.82], [2.41, 10.1, 10.71], [0.72, 7.8, 5.45], [5.32, 5.61, 1.64], [6.31, 1.5, 3.8], [2.39, 10.36, 5.02], [9.76, 5.35, 9.74], [3.35, 9.24, 2.43], [2.2, 4.05, 9.22]]}}, "density": {"method": "The volume that VASP's r²SCAN+rVV10 gave after the learned potential's quench.", "known_error": "It was 4% from the measured density (root mean square) in 45 oxide glasses and dense films.", "g_per_cm3": 2.58}, "thermal_conductivity": {"method": "Calculated by the harmonic theory of Allen and Feldman, in r²SCAN+rVV10 without spin, by our plane-wave PAW DFT code. That relaxed the cell's atoms again at its volume, to 0.003 eV/Å, and found its force constants by perturbation theory, at 500 eV and Γ. They were interpolated to 4×4×4 wavevectors, with the long-ranged forces of the Born charges. A mode's diffusivity sums its couplings to the others by the heat flux, and we gave that sum's delta function a Gaussian's standard deviation of 1.5 meV, which is four spacings of the lower half of the modes. The modes have Bose–Einstein statistics, and the structure is frozen at every temperature. Anharmonicity, the long free paths of sound waves, any electrons' heat and a film's interfaces are left out.", "known_error": "It usually reads low, and it failed its check on films. For about 55 bulk oxide glasses at room temperature, it gave a median 0.8 of the measured value, and 0.65 to 1.1 for eight in ten. About a quarter of those were measured as diffusivities, which we multiplied by our own heat capacities. For 19 oxide and nitride films the median was 0.8 too, but that range was 0.5 to 1.6, and it predicted the changes between one laboratory's films no better than assuming none. In–Zn and In–Ga–Zn oxides read 0.45 to 0.75, and no oxide of Hf or Zr could be checked. Other temperatures are nearly unchecked, and the cold values can be much lower still, as Si₃N₄'s was at 100 K.", "at_300_k_w_per_m_k": 0.818, "along_x_y_and_z_at_300_k_w_per_m_k": [0.861, 0.761, 0.831], "by_temperature_w_per_m_k": {"100 K": 0.424, "150 K": 0.577, "200 K": 0.683, "250 K": 0.76, "300 K": 0.818, "400 K": 0.898, "500 K": 0.949, "600 K": 0.982}}, "dielectric_response": {"method": "Perturbation theory in r²SCAN+rVV10 by our DFT code, on a shifted 2×2×2 mesh, with the ions' part from the harmonic modes at Γ. One soft mode can dominate that part in a cell.", "known_error": "These weren't themselves checked against measurements. In 356 oxide cells both constants were a median 2% above those of a method in VASP, whose static constant erred by about 25% against measured oxides. That one was 1.6 to 1.8 times too high for five of nine films with much La or Zr, and only 0.4 to 0.6 of the four highest measured constants, those of Nb₂O₅, SrTa₂O₆, LaLuO₃ and a bismuth borate.", "electronic_dielectric_constant": 2.31, "static_dielectric_constant": 4.88, "mean_born_charges_e": {"Al": 2.73, "Ge": 3.12, "O": -1.62, "Si": 3.21}}, "run_times": ["r²SCAN+rVV10 relaxation, perturbation theory with a field and Allen–Feldman sums in our DFT code (97 atoms): 445 s on 16 vCPUs (AMD EPYC)."]}